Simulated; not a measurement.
{"formula": "La2Pd4Sn3", "space_group": "Cmce", "property": "electric field gradients and quadrupole couplings", "method": {"name": "r²SCAN", "program": "our DFT code", "known_error": "In our tests on 74 crystals, 83 quadrupole couplings of various elements lay typically 10% from the measured ones, and within 25% four times in five, though small ones can be far off."}, "notes": ["The gradients are for atoms at rest. Vzz is the tensor's principal value of largest size. A coupling is the size of eQVzz/h, for the isotope's tabulated quadrupole moment Q (Stone, IAEA, INDC(NDS)-0833, 2021). A site's number counts its element's sites in the structure's order.", "Spin–orbit coupling is left out, which can move the gradients at and beside Sn. In our tests it moved some heavy elements' by next to nothing, and Bi's in Bi₂Se₃ by over half."], "caution": "Some of these results are doubtful; see the notes after them.", "structure": {"cell": {"a": 6.386, "b": 16.592, "c": 7.394}, "sites": [["La", "8f", 0, 0.1056, 0.421], ["Pd", "8e", 0.25, 0.4293, 0.25], ["Pd", "8f", 0, 0.1694, 0.0127], ["Sn", "4a", 0, 0, 0], ["Sn", "8e", 0.25, 0.2614, 0.25]], "relaxed_in": "r²SCAN", "starting_structure": "a calculated one from the Alexandria database"}, "values": {"sites": {"La": {"Vzz_1e21_V_per_m2": -7.13, "asymmetry": 0.89, "Vzz_axis": "along a", "isotope": "139La", "quadrupole_coupling_size_MHz": 35.5, "highest_NQR_line_MHz": 6.97}, "Pd1": {"Vzz_1e21_V_per_m2": 18.0, "asymmetry": 0.11, "isotope": "105Pd", "quadrupole_coupling_size_MHz": 287, "highest_NQR_line_MHz": 85.9}, "Pd2": {"Vzz_1e21_V_per_m2": 0.86, "asymmetry": 0.89, "isotope": "105Pd", "quadrupole_coupling_size_MHz": 13.7, "highest_NQR_line_MHz": 3.7}, "Sn1": {"Vzz_1e21_V_per_m2": 3.49, "asymmetry": 0.46}, "Sn2": {"Vzz_1e21_V_per_m2": -14.7, "asymmetry": 0.75}}}, "ground_state": {"method": "r²SCAN", "program": "our DFT code", "energy_above_hull_meV_per_atom": 42, "magnetic_order": "none"}, "notes_on_the_results": {"notes": ["The gradient at Pd1 and Pd2 is what is left of large parts that cancel. In our repeats of gradients over 0.3 × 10²¹ V/m² that passed our other checks, our DFT code's and VASP's sizes differed by over a quarter at 3 of 36 sites of Pd and 12 of 55 of Pt.", "At Pd1, Pd2, Sn1 and Sn2, a coarser mesh of k-points may change the gradient by up to a quarter, or by 0.04 × 10²¹ V/m² where it is small.", "Where the asymmetry is near 1, Vzz's sign and axis say little."]}, "run_times": {"this_property": ["Our DFT code, r²SCAN single point with electric field gradients, 2 runs (18 atoms): 35 s (216 k-points) and 55 s (480 k-points) on 16 vCPUs (Intel Xeon)."]}}